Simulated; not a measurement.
{"formula": "La2Ni4SbP3", "space_group": "P-4m2", "property": "orbital make-up of the electronic states", "method": {"name": "r²SCAN, with Löwdin's projections of the states", "program": "our DFT code", "known_error": "In our tests on 61 crystals, our DFT code and VASP agreed within 0.05 eV on a centre and 1 point on a share nine times in ten, but another choice of orbitals often changes a share by 10 to 60% of itself, and typically moves a centre by 0.1 eV, or by 0.3 for an early metal's d and 0.7 for a metal's p."}, "notes": ["Our DFT code projects the states on free atoms' orbitals, made orthogonal by Löwdin's method, and our own script averages over energy, so counts and shares are approximate.", "A shell's centre is the mean energy of the middle 80% of its filled states, over all its element's atoms, and its marks are the means around their 10% and 90% points. Its count includes its share of the bonds, so a formally empty shell has one too.", "Energies are from the Fermi level, and states are counted down to −12 eV, or −17 for La 5d, Sb 5s, Sb 5p and P 3p. A shell may have gaps between its marks, so its centre is a mean and needn't be a level. Weight in a distant band can pull a mark far out, and the centre too.", "Densities of states are of both spins, and are converged to about 5%, except beside narrow peaks and in dips. Those at the Fermi level are averaged over about 0.1 eV, so beside a steep edge they take in its tail.", "The rest of the states lies in shells that aren't named, such as most elements' outer s, or in no orbital, as between the atoms. Most metals' empty p shells aren't projected on, so their neighbours' counts and shares take in part of that weight.", "The d shell of La is wide enough to take in part of the neighbours' states, so its weight in the filled states and at the Fermi level can be too high.", "The f shell of La is empty in the free atom, so its count is mixed in from other states, and its weight in the filled states and at the Fermi level depends much on the projection.", "These states are calculated without spin–orbit coupling, which would split Sb 5p."], "structure": {"cell": {"a": 4.169, "c": 9.539}, "sites": [["La", "2g", 0, 0.5, 0.233], ["Ni", "1a", 0, 0, 0], ["Ni", "1b", 0.5, 0.5, 0], ["Ni", "2g", 0, 0.5, 0.6351], ["Sb", "1c", 0.5, 0.5, 0.5], ["P", "1d", 0, 0, 0.5], ["P", "2g", 0, 0.5, 0.8782]], "relaxed_in": "r²SCAN", "starting_structure": "a calculated one from the Alexandria database"}, "values": {"filled_shells": {"La 5d": {"electrons_per_atom": 2.4, "centre_eV": null, "lower_mark_eV": null, "upper_mark_eV": -0.5}, "La 4f": {"electrons_per_atom": 0.2, "centre_eV": -2.06, "lower_mark_eV": -5.5, "upper_mark_eV": -0.3}, "Ni 3d": {"electrons_per_atom": 8.9, "centre_eV": -2.11, "lower_mark_eV": -4.0, "upper_mark_eV": -0.8}, "Sb 5s": {"electrons_per_atom": 1.5, "centre_eV": -10.15, "lower_mark_eV": -12.8, "upper_mark_eV": -3.7}, "Sb 5p": {"electrons_per_atom": 3.3, "centre_eV": -4.36, "lower_mark_eV": null, "upper_mark_eV": -1.1}, "P 3p": {"electrons_per_atom": 3.7, "centre_eV": -4.17, "lower_mark_eV": -6.2, "upper_mark_eV": -1.2}}, "states_at_the_fermi_level_per_eV_per_atom": 0.43, "mean_states_per_eV_per_atom_in_ranges_from_the_fermi_level": {"−1.5 to 0 eV": 0.79, "−0.3 to 0 eV": 0.55, "0 to 0.3 eV": 0.45, "0 to 1.5 eV": 0.31}, "shares_at_the_fermi_level_percent": {"Ni 3d": 50, "P 3p": 20, "La 5d": 16, "Sb 5p": 5, "La 4f": 3, "Sb 5s": 1, "the rest": 6}, "states_at_the_fermi_level_per_eV_per_atom_of_its_element": {"La 5d": 0.33, "La 4f": 0.066, "Ni 3d": 0.54, "Sb 5s": 0.026, "Sb 5p": 0.19, "P 3p": 0.28}}, "ground_state": {"method": "r²SCAN", "program": "our DFT code", "energy_above_hull_meV_per_atom": 125, "magnetic_order": "none"}, "notes_on_the_results": {"notes": ["Part of La 5d lies far down, among the s bands, which pull its lower mark down to −9.5 eV, and can pull its centre too, which comes out at −3.28 eV, so neither is given as a value.", "Part of Sb 5p lies far down, among the s bands, which pull its lower mark down to −8.5 eV, so that isn't given as a value.", "Within 1.5 eV of the Fermi level the density of states, per eV and atom and averaged over about 0.1 eV, is highest (1.59) at the lower end of that range. Within 1.5 eV of the Fermi level it is lowest (0.22) at +0.85 eV."]}, "run_times": {"this_property": ["Our DFT code, r²SCAN single point with density of states (10 atoms, 324 k-points, 1,792-point k-mesh for the density of states): 47 s on 16 vCPUs (Intel Xeon)."]}}